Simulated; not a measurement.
{"formula": "CaZnOS", "space_group": "Pca2_1", "property": "refractive index and optical absorption", "method": {"name": "r²SCAN by independent particles, moved to HSE06's gap, without excitons, local fields, phonons or spin–orbit coupling", "program": "dft", "known_error": "In our tests on 54 crystals with direct gaps over 1.2 eV, it missed the refractive index measured below the gap by 3% on average, while Abbe numbers were about a quarter too high, and absorption near the edge was often only half the measured."}, "notes": ["The onsets share the error of HSE06's gap. In our tests on 150 semiconductors to which it gave 1 to 4 eV, HSE06 missed the measured gap by 0.3 eV on average, and was up to about 1 eV too narrow in ionic ones.", "The remaining notes are on the crystal's structure and ground state.", "The gap in r²SCAN is typically 20 to 30% too narrow, by our tests."], "values": {"refractive_index_at_long_wavelengths": 2.03, "electronic_permittivity": 4.14, "refractive_index_at_589_nm": 2.1, "refractive_index_at_589_nm_by_polarisation": {"along a": 2.07, "along b": 2.13, "along c": 2.09}, "birefringence_at_long_wavelengths": 0.054, "birefringence_at_589_nm": 0.058, "abbe_number": 23, "onset_of_direct_absorption_at_1_per_μm_eV": 3.79, "onset_above_band_gap_eV": 0.1, "onset_of_direct_absorption_at_10_per_μm_eV": 4.59, "direct_absorption_at_589_nm_per_μm": 0, "efficiency_of_an_ideal_solar_cell_0.5_μm_thick_by_direct_absorption_percent": 0.4}, "structure": {"cell": {"a": 5.793, "b": 8.725, "c": 5.595}, "sites": [["Ca", "4a", 0.0007, 0.171, 0], ["Zn", "4a", 0.098, 0.5785, 0.0876], ["O", "4a", 0.0905, 0.5784, 0.4432], ["S", "4a", 0.007, 0.1616, 0.4994]], "relaxed_in": "r²SCAN", "starting_structure": "a calculated one from the Open Quantum Materials Database"}, "ground_state": {"method": "r²SCAN", "program": "dft", "energy_above_hull_meV_per_atom": 53, "magnetic_order": "none"}, "notes_on_the_results": {"notes": ["Every transition is moved up by 0.84 eV, which makes the least direct gap 3.69 eV, as in HSE06. That is also its band gap.", "The transition across r²SCAN's least direct gap, at Γ, is allowed: its Kane energy 2|p|²/m is 1.52 eV, as a mean over polarisations (4.6 along a, 0.00 along b and 0.00 along c). Another strong transition lies only 0.10 eV higher, and isn't counted.", "Some polarisation reaches 1 per μm at 3.71 eV, and at 3.88 eV all of them do, a spread of 0.17 eV. By axis, it is first reached at 3.71 eV along a, 3.88 eV along b and 3.81 eV along c.", "Up to 11 eV, the mean ε₂, smoothed by 0.1 eV, has a peak of 6.1 at 8.1 eV.", "The remaining notes are on the crystal's structure and ground state.", "Another structure of this formula, one from the Materials Project in space group P6_3mc, lies 48 meV per atom below the crystal."]}, "run_times": {"this_property": ["HSE06 single point (16 atoms, 32 k-points): 23 s on 16 vCPUs (Intel Xeon).", "r²SCAN single point with independent-particle optics (16 atoms, 72 k-points, 36-point k-mesh for the optics, 145 bands, k·p interpolation between the k-points): 97 s on 4 vCPUs (Intel Xeon).", "r²SCAN single point with independent-particle optics (16 atoms, 72 k-points, 1 k-point for the optics, 48 empty bands): 43 s on 4 vCPUs (Intel Xeon).", "Together these used 15 vCPU-minutes."]}}